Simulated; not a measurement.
{"formula": "La8As4Se3S", "space_group": "R-3m", "property": "orbital make-up of the electronic states", "method": {"name": "r²SCAN+rVV10, with Löwdin's projections of the states", "program": "our DFT code", "known_error": "In our tests on 61 crystals, our DFT code and VASP agreed within 0.05 eV on a centre and 1 point on a share nine times in ten, but another choice of orbitals often changes a share by 10 to 60% of itself, and typically moves a centre by 0.1 eV, or by 0.3 for an early metal's d and 0.7 for a metal's p."}, "notes": ["Our DFT code projects the states on free atoms' orbitals, made orthogonal by Löwdin's method, and our own script averages over energy, so counts and shares are approximate.", "A shell's centre is the mean energy of the middle 80% of its filled states, over all its element's atoms, and its marks are the means around their 10% and 90% points. Its count includes its share of the bonds, so a formally empty shell has one too.", "Energies are from the Fermi level, and states are counted down to −12 eV, or −17 for La 5d, As 4s, As 4p, Se 4p and S 3p. A shell may have gaps between its marks, so its centre is a mean and needn't be a level. Weight in a distant band can pull a mark far out, and the centre too.", "Densities of states are of both spins, and are converged to about 5%, except beside narrow peaks and in dips. Those at the Fermi level are averaged over about 0.1 eV, so beside a steep edge they take in its tail.", "The rest of the states lies in shells that aren't named, such as most elements' outer s, or in no orbital, as between the atoms. Most metals' empty p shells aren't projected on, so their neighbours' counts and shares take in part of that weight.", "The d shell of La is wide enough to take in part of the neighbours' states, so its weight in the filled states and at the Fermi level can be too high.", "The f shell of La is empty in the free atom, so its count is mixed in from other states, and its weight in the filled states and at the Fermi level depends much on the projection.", "These states are calculated without spin–orbit coupling, which would split Se 4p."], "structure": {"cell": {"a": 8.638, "c": 21.116}, "sites": [["La", "6c", 0, 0, 0.2526], ["La", "18h", 0.1647, 0.8353, 0.585], ["As", "3a", 0, 0, 0], ["As", "9e", 0.5, 0, 0], ["Se", "9d", 0.5, 0, 0.5], ["S", "3b", 0, 0, 0.5]], "relaxed_in": "r²SCAN+rVV10", "starting_structure": "a calculated one from the Alexandria database"}, "values": {"filled_shells": {"La 5d": {"electrons_per_atom": 2.0, "centre_eV": null, "lower_mark_eV": null, "upper_mark_eV": -0.4}, "La 4f": {"electrons_per_atom": 0.2, "centre_eV": -2.35, "lower_mark_eV": -4.8, "upper_mark_eV": -0.2}, "As 4s": {"electrons_per_atom": 1.5, "centre_eV": -10.55, "lower_mark_eV": -10.6, "upper_mark_eV": -10.5}, "As 4p": {"electrons_per_atom": 3.7, "centre_eV": -2.58, "lower_mark_eV": -3.4, "upper_mark_eV": -2.2}, "Se 4p": {"electrons_per_atom": 4.5, "centre_eV": -4.26, "lower_mark_eV": -4.8, "upper_mark_eV": -3.2}, "S 3p": {"electrons_per_atom": 4.6, "centre_eV": -4.38, "lower_mark_eV": -4.8, "upper_mark_eV": -3.5}}, "states_at_the_fermi_level_per_eV_per_atom": 0.4, "mean_states_per_eV_per_atom_in_ranges_from_the_fermi_level": {"−1.5 to 0 eV": 0.17, "−0.3 to 0 eV": 0.36, "0 to 0.3 eV": 0.39, "0 to 1.5 eV": 0.76}, "shares_at_the_fermi_level_percent": {"La 5d": 74, "La 4f": 13, "As 4p": 5, "Se 4p": 3, "S 3p": 1, "the rest": 4}, "states_at_the_fermi_level_per_eV_per_atom_of_its_element": {"La 5d": 0.6, "La 4f": 0.11, "As 4s": 0.001, "As 4p": 0.072, "Se 4p": 0.059, "S 3p": 0.053}}, "ground_state": {"method": "r²SCAN+rVV10", "program": "our DFT code", "energy_above_hull_meV_per_atom": 4, "magnetic_order": "none"}, "notes_on_the_results": {"notes": ["Part of La 5d lies far down, among the s bands, which pull its lower mark down to −8.7 eV, and can pull its centre too, which comes out at −3.15 eV, so neither is given as a value.", "Within 1.5 eV of the Fermi level the density of states, per eV and atom and averaged over about 0.1 eV, is highest (1.66) at the upper end of that range. Unaveraged, it is under 0.002, as in a gap or a very light band, from about −1.81 to −1.31 eV."]}, "run_times": {"this_property": ["Our DFT code, r²SCAN+rVV10 single point with density of states (16 atoms, 5×5×5 k-mesh, 10×10×10 k-mesh for the density of states): 65 s on 16 vCPUs (AMD EPYC)."]}}